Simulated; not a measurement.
{"formula": "K2Sr(SeO4)2", "space_group": "R-3m", "property": "spin–orbit splittings at the band edges", "method": {"name": "r²SCAN with spin–orbit coupling", "program": "dft", "known_error": "In our tests on 11 semiconductors with no atom heavier than tellurium, r²SCAN's split-off energies were typically 5% under the measured ones (in Carrier and Wei, arXiv:cond-mat/0403409), while its gaps are usually too narrow, and its spin splittings have had only one test against measurement (Sakano et al., arXiv:1205.3005)."}, "notes": ["The bands, and so the gap, were made self-consistent with spin–orbit coupling, with no atom moved.", "The crystal has an inversion, which with time reversal keeps every level twofold, so no band's spins are split.", "The remaining notes are on the crystal's structure and ground state.", "The gap in r²SCAN is typically 20 to 30% too narrow, by our tests."], "values": {"r²SCAN_gap_without_the_coupling_eV": 4.76, "r²SCAN_gap_with_the_coupling_eV": 4.76, "valence_top_at": "Γ", "conduction_bottom_at": "Γ", "valence_spin_splitting_meV": 0, "valence_spin_splitting_coefficient_α_eV_Å": 0, "conduction_spin_splitting_meV": 0, "conduction_spin_splitting_coefficient_α_eV_Å": 0}, "structure": {"cell": {"a": 5.673, "c": 21.152}, "sites": [["K", "6c", 0, 0, 0.1992], ["Sr", "3a", 0, 0, 0], ["Se", "6c", 0, 0, 0.4012], ["O", "6c", 0, 0, 0.3236], ["O", "18h", 0.1586, 0.8414, 0.5733]], "relaxed_in": "r²SCAN", "starting_structure": "a calculated one, made by putting other elements into a structure from the Materials Project or the Crystallography Open Database and relaxing it with the learned potential PET-OMat"}, "ground_state": {"method": "r²SCAN", "program": "dft", "energy_above_hull_meV_per_atom": 0, "magnetic_order": "none"}, "notes_on_the_results": {"notes": ["Without the coupling, neither edge is a threefold level that lies clear of the other bands, so no split-off energy is given."]}, "run_times": {"this_property": ["r²SCAN+SOC single point with band energies (13 atoms, 4×4×4 k-mesh, with a search for the band edges over many further k-points): 8 s on 16 vCPUs (AMD EPYC)."]}}